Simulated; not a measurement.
{"formula": "V3SiB4", "space_group": "Pmmm", "property": "magnetic ground state among collinear orders", "method": {"name": "r²SCAN", "program": "dft", "known_error": "On metals of V to Ni other than oxides and halides in our tests, it told rightly whether a magnet has a net moment or is an antiferromagnet in 82 of 96, made strong magnets' net moments 14% too large on average, and gave moments to 13 of 22 that have no magnetic order. Its competing phases and elements may have used any of our builds. Put on one zero, their energies agreed within 0.13 meV per atom in nine of ten, but about one magnetic run in fifty ended in another state."}, "notes": ["The moments are spins alone, and a site's is that within a sphere whose radius is about 0.4 of its atom's shortest bond.", "A label such as V2 counts that element's sites, in the structure's order.", "Plain r²SCAN's moments in the antiferromagnetic metals that we tested were about right where the measured ones are large, but 1 to 2 μB too high where those are about 2 μB or less. Plain r²SCAN also gives moments, small or large, to many metals that have no magnetic order."], "caution": "Some of these results are doubtful; see the notes after them.", "values": {"magnetic_order": "antiferromagnetic", "kind_of_order_is_decided_in_this_method": false, "net_moment_μB_per_formula_unit": 0.0, "site_moments_μB": {"V2": [0.27, -0.27]}, "list_of_orders": [{"order": "the ground state's order (spins opposed in all of the V2–V2 pairs at 2.88 Å)", "energy_meV_per_magnetic_atom": -1.3}, {"order": "no moments", "energy_meV_per_magnetic_atom": 0}]}, "structure": {"cell": {"a": 2.967, "b": 3.051, "c": 7.805}, "sites": [["V", "1a", 0, 0, 0], ["V", "2s", 0.5, 0, 0.3154], ["Si", "1g", 0, 0.5, 0.5], ["B", "2r", 0, 0.5, 0.2267], ["B", "2t", 0.5, 0.5, 0.1114]], "relaxed_in": "r²SCAN", "starting_structure": "a calculated one from the Open Quantum Materials Database"}, "ground_state": {"method": "r²SCAN", "program": "dft", "energy_above_hull_meV_per_atom": 90}, "notes_on_the_results": {"notes": ["By their coarse meshes of k-points, the list's energies can be several meV off.", "The magnetic order is undecided, since the lowest states are too close to rank with confidence. The values are for one of them. Spins are opposed in all of the V2–V2 pairs at 2.88 Å and in all at 2.97 Å. Only some starts reach its moments, and DFT often gives such a metal moments that the real one lacks, so this one's may not be real.", "This is the lowest state found from 18 collinear starts. The list's distances and energies, per magnetic atom, are from rougher runs with fewer k-points, on the structure relaxed from parallel spins. With the full k-points, and relaxed only where that promised a gain, this state lies 1.2 meV per magnetic atom below the state without moments. Relaxing this order promised next to no gain, so its structure is the one to which the parallel start relaxed. The atoms that count as magnetic here are 2/3 of the V."]}}